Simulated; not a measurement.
{"formula": "Ba2SrB2S6", "space_group": "C2/m", "property": "lattice thermal conductivity", "of": {"temperature_K": 600}, "method": {"name": "the phonons' Boltzmann equation with three-phonon, four-phonon and isotope scattering, and wave-like tunnelling between branches, on forces from r²SCAN+rVV10", "program": "The DFT code, phono3py 4.13 and FourPhonon 1.3, with our own scripts for the force constants", "known_error": "In our tests near 300 K, some in PBEsol, crystals that were too anharmonic for this method or had imaginary modes came out at 0.3 to 4 times the measured value."}, "notes": ["The crystal is taken as perfectly ordered, and any mixing of its elements on one kind of site, as in a solid solution, would usually lower the conductivity, and greatly if their masses differ widely.", "An element's sites are numbered in the order in which the structure lists them.", "Wavevectors q are in the reciprocal axes of the conventional cell.", "The remaining notes are on the crystal's structure and ground state.", "The gap in r²SCAN+rVV10 is typically 20 to 30% too narrow, by our tests."], "caution": "Some of these results are doubtful; see the notes after them.", "structure": {"cell": {"a": 11.586, "b": 6.607, "c": 8.143, "beta": 118.77}, "sites": [["Ba", "4i", 0.2062, 0, 0.703], ["Sr", "2a", 0, 0, 0], ["B", "4i", 0.4599, 0, 0.2601], ["S", "4i", 0.2818, 0, 0.1521], ["S", "8j", 0.0513, 0.2636, 0.3135]], "relaxed_in": "r²SCAN+rVV10", "starting_structure": "a calculated one from the Alexandria database"}, "values": {"conductivity_W_per_m_K": null}, "ground_state": {"method": "r²SCAN+rVV10", "program": "dft", "energy_above_hull_meV_per_atom": 43, "magnetic_order": "none"}, "notes_on_the_results": {"notes": ["The conductivity isn't settled, since at 600 K the calculated widths of its phonons are on average 11.0% of their frequencies, and we trust this perturbation theory only up to 8%. Without four-phonon scattering, whose calculated rates are unsure once they are so high, the mean width would be 6.7%. The fitted force constants give no imaginary phonon.", "The solution itself came to 0.64 W/(m K), as a mean over directions. That and the figures below may be far off, and count as no values. In our tests, crystals that were too anharmonic mostly came out at 0.4 to 0.9 times their measured conductivities, but CuI at 4 times. The force constants were fitted to the forces in 128 randomly displaced supercells, with Born charges found by perturbation theory with r²SCAN.", "By direction, the solution came to 0.81 W/(m K) along a, 0.56 along b and 0.56 along c, and its principal values are 0.54, 0.56 and 0.83. The lowest lies 13° from c.", "The heat capacity is 1.58 MJ/(m³ K). In displacements as large as classical thermal motion's, the cubic forces are 25% of the harmonic ones. The strongest bonds set that figure, which says little of a loosely held atom. Over all the modes, most of which carry little heat, the phonons' widths are on average 11.0% of their frequencies, and would be 6.7% without four-phonon scattering. Four-phonon collisions make 23% of the scattering of those that carry the heat.", "Half of the heat is carried by phonons below 33 cm⁻¹, and nine tenths below 139, in a spectrum that reaches 885 and whose widest gap runs from 475 to 813. Half is carried by free paths of over 8.2 nm, in modes that hold 0.41% of the heat capacity. Half is carried by phonons that are faster than 2.4 km/s, and half by those that live longer than 3.2 ps. These medians follow whichever modes still carry the heat, so more scattering can raise them.", "By frequency, in steps of 20 cm⁻¹ from zero, the shares of the heat are 27, 38, 11, 6, 5, 2, 2, 2, 2 and 1%, with 5% above 200. By branch, counted from the lowest at each wavevector, the first 6 carry 23, 32, 19, 3, 2 and 2%, and the other 27 together 19%.", "These are the 8 modes with the largest shares of the heat on this mesh of 810 wavevectors, each with its number of equivalent wavevectors, its frequency, speed and lifetime, and their joint share: branch 2 at q = (0, 0, 1/9), ×2, 12 cm⁻¹, 3.2 km/s, 62 ps, 9.7%; branch 2 at q = (1/5, 0, −1/9), ×2, 17 cm⁻¹, 2.8 km/s, 22 ps, 3.1%; branch 3 at q = (1/5, 0, −1/9), ×2, 29 cm⁻¹, 5.0 km/s, 7.0 ps, 3.0%; branch 3 at q = (1/5, 0, 0), ×2, 35 cm⁻¹, 5.2 km/s, 6.3 ps, 2.8%; branch 3 at q = (0, 0, 1/9), ×2, 20 cm⁻¹, 3.8 km/s, 12 ps, 2.5%; branch 1 at q = (1/5, 1/9, −1/9), ×4, 18 cm⁻¹, 2.7 km/s, 11 ps, 2.2%; branch 2 at q = (0, 0, 2/9), ×2, 24 cm⁻¹, 2.9 km/s, 20 ps, 2.0%; branch 3 at q = (0, 1/9, 1/9), ×4, 32 cm⁻¹, 4.3 km/s, 3.8 ps, 2.0%. The modes nearest Γ also stand for the longer waves that the mesh misses, so their shares, and those of the lowest frequencies, depend on the mesh. The four-phonon rates are sampled at random, so the lifetime and share of a mode that is scattered mostly that way can be far off.", "It would be 24% higher without four-phonon scattering, 1% higher with one isotope of each element, and the same by relaxation times, which treat every collision as resisting the flow. Tunnelling between modes gives 36% of it, or 0.23 W/(m K), which is left out of the shares of the heat above. Our own correction for the longest sound waves, which phono3py's mesh samples poorly, gives 10% of the conductivity. In grains of 100 nm, whose walls scatter every phonon, it is 0.57 W/(m K), or 89% as much. That includes 0.23 W/(m K) of tunnelling, which was calculated again with the walls' scattering added to the modes' widths. Of the heat in those grains, tunnelling aside, half is carried below 37 cm⁻¹ and nine tenths below 156, and the lowest three branches carry 68%. With tunnelling, the conductivity within such a grain is 0.70 W/(m K) along a, 0.54 along b and 0.49 along c. Tunnelling isn't calculated again for the mean values without four-phonon scattering and with one isotope of each element, but is held at 0.23 W/(m K).", "By the fitted force constants, the lowest optical mode at Γ is 56 cm⁻¹, moving the atoms mostly along b, with 89% of its kinetic energy on Ba and 11% on S (11% on S2); and the lowest mode of the waves that double the cell, at q = (1/2, 1/2, 0), is 27 cm⁻¹, moving the atoms mostly along c, with 47% of its kinetic energy on Ba, 31% on S (25% on S2) and 22% on Sr. Under 40 cm⁻¹ the fit can be off by tens of cm⁻¹, and can hide a weak instability. A mode can be low because its atoms are heavy, so these shares needn't show which atom is held most loosely.", "At 600 K its phonons are strongly damped. Heat then also shifts their frequencies, which is left out, and can change the value by a third or more.", "A separate calculation of its harmonic spectrum, by frozen waves, found no imaginary mode at its own wavevectors."]}, "run_times": {"this_property": ["Drawing of randomly displaced supercells: 2 s on 4 vCPUs (AMD EPYC).", "r²SCAN+rVV10 single point, 120 runs: from 6 s (44 atoms, 6 k-points) to 18 s (55 atoms, 12 k-points) on 16 vCPUs (AMD EPYC), summing to 20 min.", "r²SCAN+rVV10 single point, 12 runs (33 atoms, 6 k-points): 11 to 17 s each on 4 vCPUs (AMD EPYC), summing to 3.0 min.", "r²SCAN DFPT permittivity and Born charges with their ground state (11 atoms, 60 k-points, further k-points of its own for the field's response): 13 s on 16 vCPUs (AMD EPYC).", "phono3py and FourPhonon, phonon Boltzmann transport with three-phonon scattering and randomly sampled four-phonon processes, after a fit of force constants to given forces (11 atoms, 810 three-phonon q-points): 7.0 min on 16 vCPUs (AMD EPYC).", "Together these used 7.5 vCPU-hours."]}}